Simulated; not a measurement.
{"formula": "Re3As7", "space_group": "Im-3m", "property": "dilute substitutional solute", "of": {"solute": "Ge"}, "method": {"name": "r²SCAN supercell, relaxed in a fixed cell and corrected for its strain", "program": "dft", "known_error": "In pure non-magnetic metals, plain r²SCAN missed 22 measured heats of solution by 0.13 eV on average and up to 0.5, 32 changes of volume by 0.6 Å³ and up to 3.8, with transition metals' the worst, and 18 bindings with a vacancy by 0.07 eV and up to 0.2, and all three heats at saturation were 0.3 to 0.7 eV too high; no compound was checked."}, "notes": ["One atom of Ge took the place of one of As or Re in a supercell of 80 atoms that repeats every 12.4 Å, and the atoms were relaxed in the fixed cell. Each of three unlike sites was calculated.", "An element's sites are numbered in the order in which the structure lists them.", "The values leave out spin–orbit coupling."], "structure": {"cell": {"a": 8.794}, "sites": [["Re", "12e", 0.3407, 0, 0], ["As", "12d", 0.25, 0, 0.5], ["As", "16f", 0.1659, 0.1659, 0.1659]], "relaxed_in": "r²SCAN", "starting_structure": "a measured one from the Crystallography Open Database"}, "values": {"replaces": "As", "site": ["As", "16f", 0.1659, 0.1659, 0.1659], "heat_of_solution_from_its_element_eV": -0.63, "chemical_potential_of_the_replaced_atom_for_that_heat_from_its_element_eV": 0.0, "heat_of_solution_at_saturation_eV": -0.35, "change_of_volume_Å3_per_solute_atom": -1.7}, "ground_state": {"method": "r²SCAN", "program": "dft", "energy_above_hull_meV_per_atom": 29, "magnetic_order": "none"}, "notes_on_the_results": {"notes": ["Its heat of solution on As2 is −0.63 eV, counted from Ge (space group Fd-3m), so dissolving it gives off heat. By these energies the host lies above a mixture of other phases, and so can't grow in equilibrium. The conditions that those would set stand in for its growth, with a chemical potential, counted from the element at 0 K, of 0.00 eV for As. The heat would be −0.46 eV on As1 and 1.49 eV on Re. At saturation the heat on As2 is −0.35 eV, with chemical potentials, counted from the elements at 0 K, of −0.29 eV for Ge and 0.00 eV for As, in equilibrium with elemental As, solid Re₆As₁₃ (structure by analogy) and solid Re₃GeAs₆ from our own calculations. That heat depends on how stable solid Re₆As₁₃ and solid Re₃GeAs₆ really are, for which only a predicted structure was used. With little or no cost even then, it may dissolve far beyond the dilute limit, or form a compound that isn't listed. The host lies 29 meV per atom above its competing phases of other formulas, and is taken as level with them for the chemical potentials, which is a convention: setting them by the host and some of those phases could move a heat by many times that much.", "With the Ge on As2, relaxing moves the nearest atoms: 4 As by 0.04 Å inwards; 3 Re by 0.03 Å outwards. The Ge stays on the site, and as nearest neighbours has 4 As at 2.54 to 2.87 Å and 3 Re at 2.60 Å. By the cell's stress and the host's bulk modulus, each atom of Ge would shrink the crystal by 1.7 Å³, or 10% of a mean atom's volume. This state has no moments, and no run started with one on the solute.", "On As1 the Ge would change the volume by −2.3 Å³, and has 4 Re at 2.63 Å and 4 As at 3.10 Å. On Re it would change the volume by +6.2 Å³, and has 8 As at 2.51 to 2.77 Å and 1 Re at 3.24 Å.", "No site between the atoms was calculated. Each cell was relaxed again after the Ge had been pushed 0.3 Å off its place, so that no symmetry could hold it. That gained no more than 0.02 eV. A lower form may still have been missed. Zero-point motion and the entropy of vibrations are left out."]}, "run_times": {"this_property": ["Choice of a supercell: 2 s on 16 vCPUs (AMD EPYC).", "r²SCAN single point, 9 runs: from 11 s (20 atoms, 500 k-points) to 3.9 min (80 atoms, 5×5×5 k-mesh) on 16 vCPUs (Intel Xeon), summing to 16 min.", "r²SCAN relaxation in a fixed cell, 9 runs (80 atoms, 16 k-points): from 42 s to 3.2 min (both of those: 5 steps) on 16 vCPUs (Intel Xeon), summing to 16 min.", "Together these used 8.4 vCPU-hours.", "Its runs, timed or not, include those on the perfect crystal, but not any shared ones behind its elements' energies and its competing phases."]}}